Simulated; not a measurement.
{"formula": "Ag2CuF6", "space_group": "P2_1/c", "property": "relaxed structure and formation energy", "method": {"name": "r²SCAN+U (U = 3 eV on Cu)", "program": "dft", "known_error": "On oxides, oxysalts and halides of mono- and divalent Cu in our tests, each left out of the fit of its elements' energies, it missed measured formation enthalpies by 0.02 eV per atom on average. Its competing phases and elements may have used any of our builds. Put on one zero, their energies agreed within 0.13 meV per atom in nine of ten, but about one magnetic run in fifty ended in another state."}, "notes": ["DFT took every step of the relaxation. No distortion of lower symmetry was looked for, except any that an order of spins or orbitals brings, so the crystal may be unstable against one.", "The hull is built from a list of measured and predicted phases of these elements, in the same method. Most of those were relaxed by a learned potential and then loosely by DFT, which in a few left the potential's cell as it was.", "The energies of the metals with a U, and of O₂, F₂ and Cl₂, each have a shift that is fitted to measured formation enthalpies.", "A label such as F1 counts that element's sites, in the structure's order.", "The formation energy is relative to fcc Ag, Cu's fitted energy and F₂'s fitted energy.", "Its gap is called direct or indirect in the zone of the magnetic cell, which is twice as large as the crystal's primitive cell and folds its bands.", "r²SCAN+U can choose the wrong magnetic order, or give one to a crystal that really has none.", "Where Cu is beyond divalent, the gap and the moments can be false: r²SCAN with a U gave both to LaCuO₃, whose films are paramagnetic metals (Wang et al., arXiv:2504.07369, 2025)."], "caution": "Some of these results are doubtful; see the notes after them.", "structure": {"cell": {"a": 5.602, "b": 4.974, "c": 10.413, "beta": 114.25}, "sites": [["Ag", "4e", 0.3164, 0.0264, 0.8186], ["Cu", "2a", 0, 0, 0], ["F", "4e", -0.0138, 0.7268, 0.6471], ["F", "4e", 0.2646, 0.7082, 0.4752], ["F", "4e", 0.3632, 0.1986, 0.1801]], "relaxed_in": "r²SCAN+U (U = 3 eV on Cu)", "before_relaxation": {"source": "a calculated one from the Alexandria database", "space_group": "P2_1/c", "cell": {"a": 5.693, "b": 5.284, "c": 10.761, "beta": 121.62}, "sites": [["Ag", "4e", 0.3006, 0.0266, 0.8074], ["Cu", "2a", 0, 0, 0], ["F", "4e", 0.0042, 0.7283, 0.6475], ["F", "4e", 0.2764, 0.6905, 0.4853], ["F", "4e", 0.3186, 0.185, 0.1634]]}}, "values": {"formation_energy_eV_per_atom": -1.464, "energy_above_hull_meV_per_atom": 57, "band_gap_eV": 1.03, "gap_is_direct": true, "least_direct_gap_eV": 1.03, "density_g_per_cm3": 4.94, "volume_Å3_per_atom": 14.7, "magnetic_order": "antiferromagnetic", "kind_of_order_is_decided_in_this_method": true, "net_moment_μB_per_formula_unit": 0.0, "dimensions_of_bonding": 3, "is_polar": false, "nearest_neighbours_Å": {"Cu–F": 1.91, "Ag–F": 2.08}, "neighbours": {"Ag": "6 F (4 at 2.08 to 2.12 and 2 at 2.47 to 2.61 Å) [AgF₆ octahedron, uneven bonds, angles 73 to 102°]", "Cu": "6 F (2 at 1.91, 2 at 1.93 and 2 at 2.34 Å) [CuF₆ octahedron, uneven bonds, angles 83 to 97°]", "F1": "1 Cu at 1.93 Å and 2 Ag at 2.12 and 2.47 Å", "F2": "1 Cu at 1.91 Å and 2 Ag at 2.12 and 2.61 Å", "F3": "2 Ag at 2.08 and 2.11 Å (134° apart) and 1 Cu at 2.34 Å"}, "shortest_distances_of_other_pairs_Å": {"Ag–Cu": 3.08, "Ag–Ag": 3.49}, "lowest_mixture_of_other_formulas": [{"formula": "AgF2", "space_group": "Pbca", "share_of_atoms": 0.667, "formation_energy_eV_per_atom": -1.342, "structure_is_from": "the Materials Project"}, {"formula": "CuF2", "space_group": "P2_1/c", "share_of_atoms": 0.333, "formation_energy_eV_per_atom": -1.878, "structure_is_from": "the Materials Project"}], "energy_above_that_mixture_meV_per_atom": 57}, "notes_on_the_results": {"notes": ["Through its 6 F, Ag shares edges with 1 Ag and 2 Cu, and corners with 4 Ag (Ag–F–Ag 125 to 134°) and 2 Cu. Through its 6 F, Cu shares edges with 4 Ag, and corners with 4 Ag.", "Started from a learned potential's guess instead, DFT relaxes the crystal into another form, which isn't clearly lower.", "Another structure of this formula, one from OQMD in space group P4_2/mnm, lies 13 meV per atom below the crystal. That structure has a formation energy of −1.478 eV per atom and 13.4 Å³ per atom, and is listed with 18 atoms in its primitive cell. On its own mesh of k-points, that structure's gap is 0.5 eV in r²SCAN+U (a full calculation may find another magnetic order, and a gap that differs by about 1 eV).", "In its magnetic order, a distortion shifts atoms by up to 0.01 Å, which is averaged out in the structure that is given.", "Occupations of the d shells' natural orbitals, out of 1 for each spin, with U = 3 eV on Cu: Cu, majority 1.00 × 2, 0.99 × 3 and minority 1.00 × 3, 0.98, 0.22.", "The electrons with a U may settle in several states, and this is the lowest that a search found in this cell.", "The crystal has moments on Ag, which has no U, and in our tests on such compounds the gap in r²SCAN+U was typically a third of HSE06's."]}, "run_times": {"relaxation_and_ground_state": ["The learned potential PET-MAD, first guess at the structure, which DFT may not use (18 atoms): 11 s on 4 vCPUs (Intel Xeon).", "r²SCAN+U single point, 10 runs: from 11 s (18 atoms, 72 k-points, light settings) to 40 s (36 atoms, 12 k-points, spin-polarised, light settings) on 4 vCPUs, summing to 4.0 min.", "r²SCAN+U single point, 74 runs (spin-polarised): from 9 s (18 atoms, 80 k-points, light settings) to 45 s (36 atoms, 60 k-points, light settings) on 16 vCPUs, summing to 24 min.", "r²SCAN+U search for the lowest filling of the orbitals, 4 runs (spin-polarised, light settings): from 57 s (36 atoms, 8 k-points) to 4.7 min (18 atoms, 12 k-points) on 4 vCPUs (AMD EPYC), summing to 11 min.", "r²SCAN+U relaxation, 19 runs (spin-polarised): from 10 s (18 atoms, 36 k-points, 2 steps) to 1.9 min (36 atoms, 80 k-points, 5 steps) on 16 vCPUs (AMD EPYC), summing to 11 min.", "r²SCAN+U single point with band energies, 3 runs (36 atoms, 80 k-points, spin-polarised): from 76 s (bands at 18 k-points) to 2.4 min (bands at 73 k-points) on 16 vCPUs (AMD EPYC), summing to 5.2 min.", "Together these used 12 vCPU-hours."]}}